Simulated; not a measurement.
{"formula": "NaCd2AlO4", "space_group": "I-42m", "property": "Bader charges", "method": {"name": "r²SCAN, with Bader's analysis of the density", "program": "our DFT code", "known_error": "In our tests on over 100 crystals, our DFT code's and VASP's mean charges of an element differed by 0.01 e in the median, and by about 0.3 e at most, in perchlorates, where our DFT code's match a calculation with all the electrons."}, "notes": ["A Bader charge is not an oxidation state: in a salt it's usually smaller, and in an alloy it also counts how the atoms share the space.", "Our own script averages the atoms' charges, and gives any maximum of the density on a bond between two like atoms of a non-metal or metalloid to those atoms.", "The remaining notes are on the crystal's structure and ground state.", "The gap of an oxide of Zn, Cd, In or tetravalent Sn in r²SCAN is often half the real one."], "values": {"mean_charges_e": {"Na": 0.87, "Cd": 1.21, "Al": 2.55, "O": -1.46}, "mean_basin_volumes_Å3": {"Na": 8.8, "Cd": 17.5, "Al": 3.6, "O": 16.3}}, "structure": {"cell": {"a": 5.14, "c": 8.516}, "sites": [["Na", "2a", 0, 0, 0], ["Cd", "4d", 0, 0.5, 0.25], ["Al", "2b", 0, 0, 0.5], ["O", "8i", 0.2054, 0.2054, 0.3879]], "relaxed_in": "r²SCAN", "starting_structure": "a calculated one from the Alexandria database"}, "ground_state": {"method": "r²SCAN", "program": "our DFT code", "energy_above_hull_meV_per_atom": 65, "magnetic_order": "none"}, "run_times": {"this_property": ["Our DFT code, r²SCAN single point with Bader charges (8 atoms, 300 k-points): 7 s on 4 vCPUs (AMD EPYC)."]}}